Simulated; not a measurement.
{"formula": "CsPuSnSe3", "space_group": "P2_1/m", "property": "Mössbauer parameters", "of": {"nucleus": "119Sn"}, "method": {"name": "r²SCAN+rVV10", "program": "dft", "known_error": "In our tests its isomer shifts missed 27 measured ones by 0.12 mm/s on average, and its splittings were typically a quarter off, and too large for tin(II)."}, "notes": ["The parameters are for atoms at rest. Velocities are for the γ ray of 23.87 keV. The splitting has the sign of eQVzz, for the excited level's tabulated quadrupole moment Q of −132 mb (Stone, IAEA, INDC(NDS)-0833, 2021).", "The hyperfine field rests on the calculated magnetic order, leaves out its orbital and dipolar parts, and isn't given as a value. At Sb in Pd₂MnSb it was 15% too large (Phys. Rev. C 13, OSTI 7362589).", "The isomer shift is against CaSnO₃ or SnO₂, from the density at the nucleus by a straight line that is fitted to the measured shifts of 27 sites. How well it ranks similar crystals hasn't been tested.", "Spin–orbit coupling is left out, which can move the gradients at and beside Pu and Sn. In our tests it moved some heavy elements' by next to nothing, and Bi's in Bi₂Se₃ by over half.", "The gradients are those of the magnetic state, whose order, uneven filling of the orbitals or slight distortion can give a site a gradient or an asymmetry that the structure's symmetry forbids.", "The remaining notes are on the crystal's structure and ground state.", "A partly filled 5f shell has several states in r²SCAN, and a calculation can end in one that is up to 0.1 eV per atom above the lowest, with another gap and another ranking of the magnetic orders.", "r²SCAN puts the filled 5f levels of plutonium too high and the empty ones too low, so the real gap may be much wider than r²SCAN's.", "The ground state's two gaps alone don't show whether spin–orbit coupling has inverted the bands.", "r²SCAN+rVV10 can choose the wrong magnetic order, or give one to a crystal that really has none."], "caution": "The crystal's structure or ground state is in some doubt; see the notes after the results.", "structure": {"cell": {"a": 9.158, "b": 4.259, "c": 11.56, "beta": 109.69}, "sites": [["Cs", "2e", 0.2281, 0.25, 0.2674], ["Pu", "2e", 0.6381, 0.25, 0.1535], ["Sn", "2e", 0.1377, 0.25, 0.5603], ["Se", "2e", 0.1228, 0.25, 0.7839], ["Se", "2e", 0.5906, 0.25, 0.8944], ["Se", "2e", 0.6594, 0.25, 0.4151]], "relaxed_in": "r²SCAN+rVV10", "starting_structure": "a calculated one from the Alexandria database"}, "values": {"sites": {"Sn": {"isomer_shift_mm_per_s": 2.85, "quadrupole_splitting_mm_per_s": 0.98, "Vzz_1e21_V_per_m2": -11.8, "asymmetry": 0.16, "Vzz_axis": "at 37° to its shortest bond (to Se)", "contact_hyperfine_field_T": null}}}, "ground_state": {"method": "r²SCAN+rVV10", "program": "dft", "energy_above_hull_meV_per_atom": 19, "magnetic_order": "ferromagnetic", "kind_of_order_is_decided_in_this_method": false}, "notes_on_the_results": {"notes": ["At Sn the calculation gives a contact hyperfine field of +0.5 T, counted as positive along the crystal's net spin moment.", "By Löwdin's projections, Sn's valence shell holds 1.61 s and 2.02 p electrons, of which the p orbital along the axis of Vzz holds 0.75 electrons, and the two across it 0.63 each on average. These counts move charge from anions to cations, so they compare only between sites with like neighbours, and to about 0.03 electron. In our tests an imbalance of under 0.2 electron followed the gradient poorly. In a few test crystals an s electron was worth about +3.6 mm/s of shift, and a p electron −0.4.", "The remaining notes are on the crystal's structure and ground state.", "The ground state's moments on plutonium are the spins alone, without the orbital moments that spin–orbit coupling brings. The real moments on plutonium, and their order, may be quite different, or they may vanish.", "The magnetic order is undecided, since the lowest states are too close to rank with confidence."]}, "run_times": {"this_property": ["r²SCAN+rVV10 single point with electric field gradients (12 atoms, 128 k-points, spin-polarised): 3.7 min on 16 vCPUs (Intel Xeon).", "r²SCAN+rVV10 single point (12 atoms, 128 k-points, spin-polarised): 4.0 min on 16 vCPUs (Intel Xeon).", "Together these used 2.0 vCPU-hours."]}}